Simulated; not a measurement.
{"formula": "Ca2Ga2Se2S3", "space_group": "P-3m1", "property": "Seebeck coefficient against doping and temperature", "of": {"carriers": "electrons"}, "method": {"name": "Boltzmann equation at a constant relaxation time, on HSE06's bands with spin–orbit coupling, as our own script fitted them to its levels and r²SCAN's", "program": "The DFT code and BoltzTraP2 26.3.1", "known_error": "In our only tests with gaps over 1 eV in r²SCAN, on three oxides and TiCoSb, whose gaps reach 2.2 eV, it fell short of all 14 measured coefficients, typically by a third. Our checks add no k-points between the lines that a note describes, so a value can occasionally be off by several times what they show, above all where many bands cross near an edge, as in a supercell."}, "notes": ["Each mass is that of one parabolic band with as many electrons and the same conductivity or Seebeck coefficient.", "While one sign of carrier conducts, the coefficient depends on how the relaxation time changes with energy, and not on its length. The second set of values has scattering in proportion to the density of states, which in doped crystals missed measurements by more, nearly always falling short, and sometimes had the wrong sign.", "The highest power factor is sought among the dopings of 10¹⁷ to 10²¹ per cm³ that give the coefficient the carriers' own sign, and leave the Fermi level within 0.5 eV of the gap.", "Doping only moves the Fermi level in the static crystal's bands, which is crude at 10²¹ per cm³. Phonon drag and polarons are left out, and whether the crystal can be so doped or so heated isn't calculated.", "The remaining notes are on the crystal's structure and ground state.", "The gap in r²SCAN+rVV10 is typically 20 to 30% too narrow, by our tests."], "caution": "Some of these results are doubtful; see the notes after them.", "structure": {"cell": {"a": 3.933, "c": 16.138}, "sites": [["Ca", "2d", "1/3", "2/3", 0.1033], ["Ga", "2d", "1/3", "2/3", 0.6662], ["Se", "2d", "1/3", "2/3", 0.3991], ["S", "1a", 0, 0, 0], ["S", "2d", "1/3", "2/3", 0.8012]], "relaxed_in": "r²SCAN+rVV10", "starting_structure": "a calculated one, made by putting other elements into a structure from the Materials Project or the Crystallography Open Database and relaxing it with the learned potential PET-OMat"}, "values": {"net_doping_per_cm3": [1e+18, 1e+19, 1e+20, 1e+21], "seebeck_coefficient_microvolt_per_K": {"300 K": [-304, -133, -27, null], "600 K": [-397, -207, -54, null], "900 K": [-445, -251, -81, null]}, "seebeck_coefficient_with_scattering_by_density_of_states_microvolt_per_K": {"300 K": [-249, -85, -21, null], "600 K": [-344, -163, -40, null], "900 K": [-401, -212, -56, null]}, "seebeck_coefficient_by_axis_microvolt_per_K": {"a": {"300 K": [-307, -136, -27, null], "600 K": [-401, -211, -55, null], "900 K": [-449, -254, -83, null]}, "c": {"300 K": [-277, -94, 5, null], "600 K": [-341, -146, 3, null], "900 K": [-377, -180, -12, null]}}, "conductivity_over_relaxation_time_1e18_per_ohm_m_s": {"300 K": [0.14, 1.4, 11, null], "600 K": [0.13, 1.3, 11, null], "900 K": [0.12, 1.2, 10, null]}, "conductivity_over_relaxation_time_by_axis_1e18_per_ohm_m_s": {"a": {"300 K": [0.2, 1.9, 16, null], "600 K": [0.18, 1.8, 16, null], "900 K": [0.18, 1.7, 15, null]}, "c": {"300 K": [0.043, 0.34, 0.6, null], "600 K": [0.028, 0.24, 0.59, null], "900 K": [0.02, 0.17, 0.57, null]}}, "undoped_seebeck_coefficient_microvolt_per_K": {"900 K": -806}, "undoped_seebeck_coefficient_with_scattering_by_density_of_states_microvolt_per_K": {"900 K": -1045}, "undoped_seebeck_coefficient_by_axis_microvolt_per_K": {"a": {"900 K": -798}, "c": {"900 K": -965}}, "undoped_conductivity_over_relaxation_time_1e18_per_ohm_m_s": {"900 K": 6e-05}, "undoped_conductivity_over_relaxation_time_by_axis_1e18_per_ohm_m_s": {"a": {"900 K": 8.5e-05}, "c": {"900 K": 8.8e-06}}, "undoped_carriers_of_each_sign_per_cm3": {"900 K": 420000000000000.0}, "fermi_level_above_the_conduction_band_bottom_eV": {"300 K": [-0.02, 0.06, 0.31, null], "600 K": [-0.11, 0.03, 0.3, null], "900 K": [-0.21, -0.02, 0.29, null]}, "conductivity_mass_in_electron_masses": {"300 K": [0.19, 0.2, 0.26, null], "600 K": [0.21, 0.22, 0.27, null], "900 K": [0.23, 0.23, 0.27, null]}, "seebeck_mass_in_electron_masses": {"300 K": [0.23, 0.24, 0.19, null], "600 K": [0.24, 0.24, 0.2, null], "900 K": [0.23, 0.23, 0.2, null]}, "highest_power_factor_over_relaxation_time_1e10_W_per_m_K2_s": {"300 K": 2.4, "600 K": 6.0, "900 K": 9.3}, "doping_at_that_power_factor_per_cm3": {"300 K": 1e+19, "600 K": 2e+19, "900 K": 3e+19}, "seebeck_coefficient_at_that_power_factor_microvolt_per_K": {"300 K": -122, "600 K": -153, "900 K": -163}, "gap_of_these_bands_eV": 1.84}, "ground_state": {"method": "r²SCAN+rVV10", "program": "dft", "energy_above_hull_meV_per_atom": 35, "magnetic_order": "none"}, "notes_on_the_results": {"notes": ["The bands are r²SCAN's, corrected by a fit to HSE06's own levels at 35 k-points. Near the edges the fit misses a point that is left out of it by about 1 meV, on average.", "The bands have a gap of 1.84 eV, against a gap of 1.30 eV in r²SCAN with spin–orbit coupling.", "The sums count the calculated bands' states within 1.2 eV of the band edges, with BoltzTraP2's limit on the Fermi function's argument (fd._FD_XMAX) set to 60. For the second set, our script finds the mean squared velocity at each energy in bins of 0.005 meV, on up to eight randomly shifted k-meshes.", "BoltzTraP2 interpolated the bands from 488 k-points that symmetry leaves distinct, and misses further points near the edges by about 1 meV. The crystal's lattice planes lie up to 16.1 Å apart, so each k-point near a band edge was put on a line of 16 across the zone, at right angles to those planes. As a check, the sums were repeated with lines of half as many, and with a Fourier series that is smoother from one line to the next, each time with other random shifts. That changes the given tables of Seebeck coefficients and conductivities by 1% or less, with a coefficient's size taken as at least 86 μV/K and at most 500.", "The undoped values hang on the gap, and the coefficient above all on the assumption that electrons and holes have the same relaxation time. At 900 K they hold only for a perfect crystal, since a real one's defects can outnumber so few carriers. At 300 and 600 K so few carriers cross the gap that they aren't given.", "A null Seebeck coefficient at one doping is where the Fermi level would lie over 0.5 eV beyond the gap, which wasn't calculated.", "The values without an axis are for grains of all orientations side by side. It can conduct under 5% as well along c as it does at best, so the coefficient there is of little use."]}, "run_times": {"this_property": ["r²SCAN single point, 2 runs (9 atoms): 5 s (225 k-points) and 7 s (72 k-points) on 4 vCPUs.", "r²SCAN single point with band energies, 2 runs (9 atoms, 72 k-points): 4 s (bands at 3 k-points) and 9 s (bands at 55 k-points) on 4 vCPUs (AMD EPYC 9R45).", "r²SCAN+SOC single point with band energies, 4 runs (9 atoms, 72 k-points): from 6 s (bands at 9 k-points) to 9 s (bands at 21 k-points) on 16 vCPUs (AMD EPYC), summing to 33 s.", "r²SCAN+SOC single point with band energies, 2 runs (9 atoms, 72 k-points): 19 s (bands at 3 k-points) and 32 s (bands at 5 k-points) on 4 vCPUs.", "Gaussian-process model of a hybrid's correction to the bands, 3 runs: 1 s each on 4 vCPUs (AMD EPYC), summing to 3 s.", "HSE06+SOC single point with band energies, 2 runs (9 atoms, 25 k-points, light settings): 61 s (bands at 12 k-points) and 2.8 min (bands at 18 k-points) on 16 vCPUs.", "r²SCAN+SOC single point with band energies, 3 runs (9 atoms, 72 k-points): from 52 s to 79 s (both of those: bands at 141 k-points) on 16 vCPUs (Intel Xeon), summing to 3.1 min.", "BoltzTraP2, band interpolation and Boltzmann transport, 3 runs (9 atoms, 10 bands): from 19 s (252 irreducible k-points) to 27 s (488 irreducible k-points) on 4 vCPUs (AMD EPYC), summing to 70 s.", "Together these used 2.1 vCPU-hours."]}}